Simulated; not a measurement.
{"formula": "Ca2IrZnN", "space_group": "P4/mmm", "property": "Mössbauer parameters", "of": {"nucleus": "193Ir"}, "method": {"name": "r²SCAN", "program": "dft", "known_error": "These runs use's own PAW data, which differ from the ground state's."}, "notes": ["Spin–orbit coupling is left out, which can move the gradients at and beside Ir. In our tests it moved some heavy elements' by next to nothing, and Bi's in Bi₂Se₃ by over half."], "structure": {"cell": {"a": 4.998, "c": 3.776}, "sites": [["Ca", "2e", 0, 0.5, 0.5], ["Ir", "1a", 0, 0, 0], ["Zn", "1c", 0.5, 0.5, 0], ["N", "1b", 0, 0, 0.5]], "relaxed_in": "r²SCAN", "starting_structure": "a calculated one from the Alexandria database"}, "values": {"sites": {"Ir": {"isomer_shift_mm_per_s": 1.27, "quadrupole_splitting_mm_per_s": -6.86, "Vzz_1e21_V_per_m2": -44.5, "asymmetry": 0, "Vzz_axis": "along c (towards a neighbouring N)"}}}, "ground_state": {"method": "r²SCAN", "program": "dft", "energy_above_hull_meV_per_atom": 100, "magnetic_order": "none"}, "notes_on_the_results": {"notes": ["The parameters are for atoms at rest. Velocities are for the γ ray of 73 keV. The splitting has the sign of eQVzz, for the ground level's tabulated quadrupole moment Q of +751 mb (Stone, IAEA, INDC(NDS)-0833, 2021).", "By Löwdin's projections in the DFT code, Ir's d orbitals hold 7.80 electrons, and dxy + dx²−y² − (dxz + dyz)/2 − dz² is +0.88, with z along the axis of Vzz. These counts move charge from anions to cations, so they compare only between sites with like neighbours, and to about 0.03 electron. A positive imbalance makes Vzz more positive, but uneven p orbitals, which aren't counted, often outweigh it.", "The isomer shift is against Ir metal, from the density at the nucleus by a straight line that is fitted to the measured shifts of 7 sites. So few sites make the known error itself unsure, and five of them are complex ions, which we calculated in salts of our own choice."]}, "run_times": {"this_property": ["r²SCAN single point with electric field gradients (5 atoms, 4,312 k-points): 28 s on 4 vCPUs (Intel Xeon).", "r²SCAN single point with electric field gradients on a coarser k-mesh as a check (5 atoms, 1,944 k-points): 25 s on 4 vCPUs (Intel Xeon).", "r²SCAN single point (5 atoms, 882 k-points): 11 s on 4 vCPUs (AMD EPYC).", "Together these used 4.3 vCPU-minutes."]}}